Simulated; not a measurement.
{"formula": "SrCa2O3", "space_group": "P-3m1", "property": "point defect", "of": {"defect": "Li on Sr's site"}, "method": {"name": "r²SCAN supercell at one k-point, searched from several starting structures in PBEsol, corrected for its size, and set against HSE06's band edges", "program": "VASP 6.6.1, with our DFT code for the band edges and the permittivity, and pydefect 0.10.1 for the correction", "known_error": "Twenty-four acceptors' levels were 0.26 eV from measured ones on average, and mostly too deep, and localised holes were up to 0.8 eV too deep; formation energies were 0.5 eV off for Schottky and Frenkel pairs, nearly all in halides, and a like calculation of neutral oxygen vacancies was 0.8 eV off."}, "notes": ["Charges from +1 to −1 were calculated, in a supercell of 54 atoms whose images lie 10.4 Å apart. There, at one mean-value k-point, away from Γ, VASP relaxed ten defect structures with PBEsol, and then, with r²SCAN, the best at each charge that the defect held. A relaxation stops, often at its first step in the second functional, once it is predicted to gain under 4 meV more in the first or 8 meV in the second, and that gain is counted. One that runs out of steps may have up to 50 meV left. The size correction (after Kumagai and Oba) uses a static permittivity of 15.2 to 15.3 by axis.", "The remaining notes are on the crystal's structure and ground state.", "The gap in r²SCAN is typically 20 to 30% too narrow, by our tests."], "caution": "Some of these results are doubtful; see the notes after them.", "structure": {"cell": {"a": 3.474, "c": 8.536}, "sites": [["Sr", "1a", 0, 0, 0], ["Ca", "2d", "1/3", "2/3", 0.3401], ["O", "1b", 0, 0, 0.5], ["O", "2d", "1/3", "2/3", 0.8198]], "relaxed_in": "r²SCAN", "starting_structure": "a calculated one from the Open Quantum Materials Database"}, "values": {"host_band_gap_eV": 5.0, "stable_charges": [0, -1], "further_charges_may_be_stable": true, "transition_levels": [{"charges": "0/-1", "above_valence_band_eV": 0.93, "below_conduction_band_eV": 4.07, "kind": "hole localised at the defect"}], "formation_energy_with_fermi_level_at_valence_band_top_eV": {"+1": 1.59, "0": 1.35, "-1": 2.27}, "formation_energy_with_fermi_level_in_mid_gap_eV": -0.23, "growth_for_these_energies": {"favours_the_defect": "most", "chemical_potentials_from_elements_at_0_K_eV": {"Li": -2.42, "Sr": -4.85}, "in_equilibrium_with": ["the phases into which the crystal would decompose, in its place", "O₂ gas at 1000 K and 1 bar", "solid SrO from the Materials Project", "solid Li₂O from the Materials Project"]}, "unpaired_electrons": {"0": 1, "-1": 0}, "capture_of_a_carrier": {"charge_before": 0, "captures": "electron", "zero_phonon_line_eV": 4.07, "relaxation_energy_eV": 0.95, "mean_phonon_energy_meV": 47, "huang_rhys_factor": 20.2, "classical_barrier_to_nonradiative_capture_eV": 2.57, "emission_peak_if_radiative_eV": 3.12, "emission_width_at_300_K_eV": 0.59}}, "ground_state": {"method": "r²SCAN", "program": "our DFT code", "energy_above_hull_meV_per_atom": 25, "magnetic_order": "none"}, "notes_on_the_results": {"notes": ["Aligned by the mean electrostatic potential, HSE06's valence-band top lies 0.73 eV below r²SCAN's, and its conduction-band bottom 0.35 eV above r²SCAN's, whose gap is 3.92 eV with the supercell's settings. Unless it is said below, a deep level stays put while those edges move, so its depth changes by that edge's shift.", "At the level (0/−1) the hole is localised on a single O (one with 3 Ca and 2 Sr neighbours). Its energy is taken from the orbital that it empties, in the distorted cell with that orbital filled, since r²SCAN would spread it out, and moves with the valence-band top from r²SCAN to HSE06. It isn't known whether the defect can turn positive, since no starting structure put a second hole into the first one's distortion.", "At a charge of −1, it has 3 O at 2.10 to 2.13 Å, where Sr had 6 O at 2.53 Å (of which 3 O are now 3.13 Å away), and lies 0.7 Å off the site. At a charge of 0 the defect has the localised hole. 76% of its orbital is on one O. The O's 3 bonds to Ca, of 2.30 to 2.37 Å, lengthen by between 0.08 and 0.12 Å, and its 2 bonds to Sr, of 2.49 Å, lengthen by 0.11 Å.", "At a charge of +1 it or the atoms near it can rearrange, but the best such structure that was found misses being stable by 0.24 eV where it comes nearest: it has 5 O at 2.06 to 2.26 Å, where Sr had 6 O at 2.53 Å (of which 1 O is now 3.15 Å away), and lies 0.5 Å off the site, and 2 O atoms have moved 1.0 Å towards the defect's site, and two O have formed a bond of 1.56 Å.", "These energies put the crystal 25 meV per atom above its competing phases of other formulas, which is within the functional's error, so it is taken as level with them, which narrows the chemical potentials' range or fixes them.", "At a charge of 0 the defect can capture an electron from the conduction-band bottom, which frees 4.07 eV. The atoms then move, by 1.7 amu^½ Å in mass-weighted distance, and give 0.95 eV to phonons, so the emission peaks at 3.12 eV. Of that relaxation, 0.46 eV is the correction for the cell's size, mostly for the ions' polarisation beyond it. The motion and its forces are only those within the cell. By the forces that set off that motion, the phonons' mean energy is 47 meV, and so the Huang–Rhys factor is 20. That makes the band 0.50 eV wide at half its height in the cold, and 0.59 eV at 300 K. The two states' parabolas cross 2.6 eV up, which is the classical barrier to capture without light. Any error in HSE06's gap passes into these energies. Stiff modes rule the phonons' mean energy, so the Huang–Rhys factor is a lower bound. In our tests in GaN, this method's emission peaks were 0.15 to 0.9 eV too low.", "By this method a hole also traps itself in the perfect crystal, by perhaps 0.26 eV, so no more than the rest of its depth binds it to the defect.", "O₂ is taken as no richer than at 1000 K and 1 bar, and all else is at 0 K. With the Fermi level less than 2.73 eV below the conduction-band bottom its energy is below zero, so it would form until it had pushed the Fermi level back.", "Only the nearest neighbours are listed, so longer bonds may be left out. HSE06 often makes so wide a gap too narrow, by a few tenths of an eV or, in the widest, by over 2 eV, so levels may lie further from one edge or both than is given, and one just inside the true gap may be missed. The edges' error also passes into the formation energies of charged states, and of those with a shallow or localised carrier."]}, "run_times": {"this_property": ["Our DFT code, r²SCAN single point (6 atoms, 144 k-points): 4 s on 4 vCPUs (AMD EPYC).", "Our DFT code, HSE06 single point with band energies (6 atoms, 81 k-points, bands at 1 k-point): 15 s on 16 vCPUs (AMD EPYC).", "Our DFT code, r²SCAN single point with band energies (6 atoms, 243 k-points, bands at 4 k-points): 5 s on 4 vCPUs (AMD EPYC).", "Our DFT code, r²SCAN DFPT Γ-point phonons, permittivity and Born charges with their ground state (6 atoms, 144 k-points, further k-points of its own for the field's response): 31 s on 4 vCPUs (AMD EPYC).", "pydefect, finite-size charge corrections, 14 runs: 2 to 3 s each on 4 vCPUs (AMD EPYC), summing to 30 s.", "Its runs, timed or not, include those on the perfect crystal, and any on an element, but not those behind its hull of competing phases."]}}